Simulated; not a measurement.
{"formula": "SbN2F5", "space_group": "Immm", "property": "point defect", "of": {"defect": "N vacancy"}, "method": {"name": "r²SCAN+rVV10 supercell at one k-point, searched from several starting structures in PBEsol, corrected for its size, and set against HSE06's band edges", "program": "VASP 6.6.1, with our DFT code for the band edges and the permittivity, and pydefect 0.10.1 for the correction", "known_error": "Seven anion vacancies' levels were 0.6 eV from measured ones on average; formation energies were 0.5 eV off for Schottky and Frenkel pairs, nearly all in halides, and a like calculation of neutral oxygen vacancies was 0.8 eV off."}, "notes": ["Charges from +3 to −1 were calculated, in a supercell of 64 atoms whose images lie 11.0 Å apart. There, at one mean-value k-point, away from Γ, VASP relaxed nine defect structures with PBEsol, and then, with r²SCAN+rVV10, the best at each charge that the defect held. A relaxation stops, often at its first step in the second functional, once it is predicted to gain under 4 meV more in the first or 8 meV in the second, and that gain is counted. One that runs out of steps may have up to 50 meV left. The size correction (after Kumagai and Oba) uses a static permittivity of 2.4 to 6.8 by axis.", "Only the nearest neighbours are listed, so longer bonds may be left out.", "The remaining notes are on the crystal's structure and ground state.", "The gap of a halide in r²SCAN+rVV10 is typically 25 to 35% too narrow, by our tests."], "caution": "The crystal's structure or ground state is in some doubt; see the notes after the results.", "values": {"stable_charges": null, "transition_levels": null, "formation_energy_with_fermi_level_at_valence_band_top_eV": null, "formation_energy_with_fermi_level_in_mid_gap_eV": null}, "structure": {"cell": {"a": 4.052, "b": 7.412, "c": 8.667}, "sites": [["Sb", "2a", 0, 0, 0], ["N", "4h", 0, 0.0738, 0.5], ["F", "2b", 0, 0.5, 0.5], ["F", "8l", 0, 0.1759, 0.1521]], "relaxed_in": "r²SCAN+rVV10", "starting_structure": "a calculated one from the Alexandria database"}, "ground_state": {"method": "r²SCAN+rVV10", "program": "our DFT code", "energy_above_hull_meV_per_atom": 21, "magnetic_order": "none"}, "notes_on_the_results": {"notes": ["The band edges are HSE06's, by our DFT code, 6.5 eV apart. Aligned by the mean electrostatic potential, HSE06's valence-band top lies 1.03 eV below r²SCAN+rVV10's, and its conduction-band bottom 0.51 eV above r²SCAN+rVV10's, whose gap is 4.97 eV with the supercell's settings. These values leave out spin–orbit coupling, which hardly changes the ground state's gap. Unless it is said below, a deep level stays put while those edges move, so its depth changes by that edge's shift.", "The defect's levels aren't settled, since at a charge of +3, +2, 0 and −1 the whole cell rearranged.", "The study goes on without counting those runs of the defect, so none of the numbers below is settled. That leaves no calculated state at a charge of +3, +2, 0 and −1, though one there may be stable. It may lie far lower, so any formation energy below may be far too high, and any charge beyond those that were calculated is a guess. As the Fermi level rises through the gap, the defect's charge goes from +1 to 0. (+1/0) isn't settled: at a charge of 0, a state that holds its electron may be missing. It isn't known whether the defect can turn negative.", "At a charge of +1, one F atom nearby moves 1.1 Å towards the site, and then has 1 N at 1.48 Å, while 2 other F atoms move 0.7 to 1.1 Å, and 3 atoms have between them formed 2 F–N bonds of 1.48 Å.", "Formation energy, not settled: 6.87 eV with the Fermi level in mid-gap (3.62 eV at the valence-band top and 9.87 eV or less at the conduction-band bottom), with a chemical potential, counted from the element at 0 K, of 0.00 eV for N. By these energies the crystal can't form from F₂ and N₂ at 1000 K and 1 bar (−1.09 eV for F and −1.03 eV for N), so, of the growths that its competing phases allow, the one that needs the least of those gases is taken, whether or not it is the best. These energies put the crystal 9 meV per atom above its competing phases of other formulas, which is within the functional's error, so it is taken as level with them, which narrows the chemical potentials' range or fixes them.", "At a charge of +3, +2, 0 and −1 at least one starting structure didn't settle, or rearranged the whole cell, and is left out. Not every starting structure settled in the search for a distortion that traps an electron at a charge of +1, so a lower state at a charge of 0 may have been missed.", "These further numbers aren't settled. States at a charge of +3, +2, 0 and −1 aren't counted, since the whole cell rearranged. If they are counted, then by r²SCAN+rVV10's own states, at +3, +2, +1, 0 and −1, (+3/+2) lies 0.57 eV above the valence-band top, the metastable (+1/0) lies 2.07 eV above the valence-band top, (+2/0) lies 2.78 eV above the valence-band top and (0/−1) lies 2.98 eV below the conduction-band bottom. The formation energy in mid-gap is then 5.69 eV, under the conditions of growth that favour the defect most. At a charge of 0 the search for a trapped electron found one that is bound by 2.90 eV, but its level reached the gap's other edge, where this method can't follow it. The distortion that traps the electron costs 0.82 eV, so that its light would peak at 2.79 eV.", "The remaining notes are on the crystal's structure and ground state.", "The crystal's relaxation began in space group C2/m with 8 atoms in the primitive cell, and ended within 0.03 Å of the higher symmetry of space group Immm.", "Learned potentials relaxed some other structures of this formula and put them higher, and DFT didn't calculate them, so one may still be lower."]}, "run_times": {"this_property": ["Our DFT code, r²SCAN single point, 2 runs (8 atoms): 7 s (81 k-points) and 12 s (375 k-points) on 4 vCPUs (AMD EPYC).", "Our DFT code, r²SCAN single point with band energies, 2 runs (8 atoms, 81 k-points): 8 s (bands at 26 k-points) and 13 s (bands at 102 k-points) on 4 vCPUs (AMD EPYC).", "Our DFT code, HSE06 single point with band energies (8 atoms, 45 k-points, bands at 1 k-point): 15 s on 16 vCPUs (Intel Xeon).", "Our DFT code, r²SCAN single point with band energies (8 atoms, 144 k-points, bands at 4 k-points): 8 s on 4 vCPUs (Intel Xeon).", "Our DFT code, r²SCAN DFPT Γ-point phonons, permittivity and Born charges with their ground state (8 atoms, 81 k-points, further k-points of its own for the field's response): 8 s on 16 vCPUs (AMD EPYC).", "pydefect, finite-size charge corrections, 24 runs: 2 to 3 s each on 4 vCPUs, summing to 54 s.", "Its runs, timed or not, include those on the perfect crystal, and any on an element, but not those behind its hull of competing phases."]}}